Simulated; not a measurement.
{"material": "amorphous SiO₂/largely crystalline HfO₂ with an oxide layer of 50% Ga and 50% In", "family": "dipole layers between amorphous silica and largely crystalline hafnia", "design": {"dopant": "Ga", "codopant": "In", "share": 50}, "added_cations_1e14_per_cm2": {"Ga": 3.63, "In": 3.63}, "method": "Learned potentials made this structure. NEP89 quenched the two films, and PET-MAD relaxed them, and then, with every mass set to 25 u, melted the middle of the stack at 5000 K, held it at 3200 K for 4.5 ps, cooled it to 1400 K in 9 ps and then to 100 K, and relaxed it. r²SCAN at 500 eV (PAW, Γ point, dipole correction) then relaxed it for up to 12 steps, towards 0.12 eV/Å. Atoms tagged 0 stayed where the potentials put them, and those tagged 2 moved as one body. The undoped stacks' and crystalline oxides' values were calculated beforehand in the DFT code, with the same PAW files. A threshold shift is the vacuum step of a blank, which is the same stack with a layer of HfO₂, less this stack's.", "check_against_measurements": "This method missed its check: for six elements, differences between mean shifts were 0.32 V off, where 0.25 was allowed and predicting no change gives 0.44. That supports a large change's direction, and not its size. The other quantities are unchecked. No measured shift was compared for Ga. No measured shift was compared for In.", "limits": "There is no silicon channel, gate metal or fixed charge, and the layer was put at the interface by hand. The potentials have no explicit long-range electrostatics. PET-MAD's energies favour large dipoles more than r²SCAN's do, so it probably exaggerates differences between layers. The slab's free faces can set its gap. The melt's height is fixed by an assumed volume for each oxide, which the added thickness mostly repeats.", "note": "This is one small glass. Its step scatters from glass to glass by 0.6 to 1.2 V, depending on the layer, so only the mean of many is a prediction. A state's shares are as the DFT code divides it among the atoms, and another division would give other shares.", "zero_of_the_shifts": "The blank only adds HfO₂ to HfO₂, which should shift nothing, yet its vacuum step lies 0.26 ± 0.05 V from that of the stack with no layer, for an unknown cause. So the zero of these shifts is unsure by about that much, and those from the blank were mostly more negative than the measured ones. This layer's mean shift is negative from the blank and positive from the stack with no layer, so the calculation doesn't show which way it moves a threshold.", "threshold_shift_of_all_cells_V": {"mean": -0.091, "standard_error": 0.069, "cells": 128, "mean_from_the_stack_with_no_layer": 0.173}, "r2SCAN": {"vacuum_step_hafnia_less_silica_eV": -0.976, "slab_gap_eV": 3.325, "highest_filled_state_shares": {"O": 0.93, "Si": 0.0, "Hf": 0.04, "Ga": 0.01, "In": 0.02}, "lowest_empty_state_shares": {"O": 0.55, "Si": 0.01, "Hf": 0.06, "Ga": 0.15, "In": 0.23}, "threshold_shift_V": -0.04, "largest_force_left_eV_per_angstrom": 0.1, "dopants": {"Ga": {"effective_coordination_number": 4.13, "oxygen_bond_angstrom": 1.901, "share_of_its_oxygens_on_Si": 0.14, "share_of_its_oxygens_on_Hf": 0.71}, "In": {"effective_coordination_number": 4.83, "oxygen_bond_angstrom": 2.145, "share_of_its_oxygens_on_Si": 0.06, "share_of_its_oxygens_on_Hf": 0.76}}, "Si_O_Si_bridges": 46, "oxygens_on_one_Si": 4, "O_O_bonds": 0}, "structure_from_the_learned_potentials": {"cell_angstrom": [10.5, 10.5, 29.0], "elements": "O Si O O O Si Si Si Si O O Si O O O O Si O O O O O O Si O Si O O O O O Si O O O O Si O O Si O O Si O Si Si O O O Si Si Si Si O Si Si O Si O O O Si Si O O O O O O O O O O Hf O O O Hf Hf Hf O O O Hf O O O O Hf Hf Hf Hf O Hf Hf O O O O O Hf Hf O O O Hf Hf Hf O O O O O O O Hf O O O O O O O Hf O O Hf Hf Hf O O Hf O O O O Hf O O O O O O Hf O O O O Ga In Ga In O Ga O O O Ga O In O O In O", "tags": "10011101111111000001100011010111011110101011100001010001110100000111000122221112212121111111212211222121222122221112111221121212211122112211221211111111111111111111", "positions_angstrom": [[4.759, 9.77, 12.041], [4.524, 10.298, 5.903], [1.972, 4.996, 6.449], [3.244, 10.353, 9.976], [1.488, 4.109, 10.443], [4.144, 2.464, 11.938], [3.104, 3.962, 7.019], [9.713, 6.524, 12.135], [5.876, 8.967, 11.191], [0.95, 8.468, 10.317], [0.1, 5.244, 12.49], [0.682, 8.936, 11.852], [3.089, 1.276, 12.155], [7.243, 3.257, 10.656], [4.598, 0.019, 7.541], [3.506, 0.895, 5.24], [0.924, 6.164, 6.914], [7.426, 4.479, 6.296], [9.435, 8.549, 8.613], [1.259, 2.959, 12.837], [7.422, 9.357, 11.458], [1.912, 10.171, 6.845], [0.801, 6.593, 8.483], [9.848, 1.529, 6.247], [0.05, 7.761, 12.769], [6.768, 6.207, 11.842], [3.828, 8.836, 5.679], [8.136, 1.222, 12.179], [4.62, 3.964, 6.352], [9.656, 3.176, 11.298], [3.564, 5.506, 11.183], [10.442, 7.564, 9.434], [3.237, 8.404, 8.198], [5.59, 2.028, 12.439], [5.808, 5.158, 12.628], [3.834, 3.663, 13.071], [3.289, 10.286, 11.609], [7.57, 10.186, 7.496], [7.868, 3.356, 13.396], [2.565, 8.672, 6.723], [10.044, 10.07, 11.861], [9.697, 3.078, 6.654], [8.192, 2.803, 11.884], [5.796, 7.481, 11.78], [4.164, 5.266, 12.703], [2.15, 1.126, 6.123], [9.974, 0.565, 7.56], [9.91, 5.659, 6.53], [6.497, 2.114, 6.883], [3.058, 4.364, 10.087], [7.138, 0.727, 6.313], [8.587, 10.467, 11.324], [8.919, 4.444, 7.002], [8.658, 4.427, 8.621], [4.135, 9.626, 8.826], [7.31, 4.413, 9.529], [5.464, 9.083, 9.618], [0.545, 3.854, 11.768], [6.092, 4.233, 8.498], [2.124, 9.443, 12.348], [2.488, 2.455, 7.019], [8.942, 10.105, 8.378], [6.124, 3.7, 6.955], [1.508, 7.546, 6.24], [8.492, 1.073, 5.468], [7.073, 5.795, 10.318], [8.7, 0.352, 9.77], [9.61, 6.702, 10.517], [3.309, 4.565, 8.484], [6.03, 0.002, 5.367], [0.724, 1.404, 5.39], [3.976, 3.064, 10.459], [3.666, 2.69, 21.942], [5.416, 3.807, 22.223], [0.169, 5.217, 21.742], [5.409, 5.178, 23.692], [1.86, 4.013, 20.08], [7.029, 10.388, 19.646], [5.45, 2.609, 18.554], [7.169, 1.224, 23.333], [7.166, 10.467, 21.751], [7.254, 8.851, 18.333], [1.915, 10.428, 23.705], [5.65, 2.641, 14.346], [7.163, 7.941, 21.934], [3.666, 3.79, 18.191], [5.395, 9.212, 20.061], [1.928, 9.196, 19.995], [1.898, 7.987, 18.056], [3.715, 0.032, 19.656], [0.187, 5.312, 19.483], [1.842, 2.574, 18.318], [3.654, 5.218, 21.742], [7.256, 5.232, 19.594], [8.92, 3.806, 22.226], [8.913, 5.18, 23.693], [3.945, 1.263, 18.006], [1.905, 1.64, 16.476], [8.921, 10.428, 23.703], [5.416, 10.428, 23.706], [5.414, 9.058, 22.233], [3.674, 5.295, 19.555], [3.663, 10.466, 21.749], [1.869, 9.355, 16.337], [0.168, 2.691, 21.944], [3.66, 6.469, 23.327], [1.916, 3.808, 22.23], [0.264, 10.411, 19.634], [0.168, 10.468, 21.745], [0.162, 7.942, 21.937], [5.42, 2.371, 23.753], [1.908, 7.621, 23.757], [2.056, 6.513, 19.548], [5.417, 6.446, 19.34], [5.424, 1.284, 20.056], [3.667, 1.221, 23.333], [6.931, 1.119, 18.006], [5.432, 3.987, 20.124], [1.842, 4.578, 15.624], [1.919, 2.37, 23.76], [5.414, 7.618, 23.755], [3.693, 9.058, 18.181], [8.952, 4.178, 20.133], [7.161, 6.471, 23.322], [0.021, 1.244, 18.211], [7.159, 5.217, 21.738], [5.46, 7.957, 17.913], [8.914, 9.059, 22.229], [0.168, 1.219, 23.333], [7.146, 1.565, 15.255], [8.168, 6.411, 12.644], [8.886, 7.736, 17.382], [7.17, 2.692, 21.939], [8.91, 7.62, 23.754], [6.87, 4.08, 17.996], [2.008, 1.229, 19.801], [1.912, 9.059, 22.23], [3.662, 7.941, 21.943], [0.46, 6.547, 17.583], [9.148, 6.342, 15.931], [1.913, 5.179, 23.704], [8.917, 2.371, 23.76], [0.036, 8.941, 18.19], [0.162, 6.472, 23.327], [5.518, 9.599, 16.352], [8.731, 9.619, 16.277], [3.638, 6.118, 13.94], [8.905, 9.793, 20.166], [8.812, 2.402, 14.764], [0.152, 0.122, 16.361], [3.569, 5.475, 15.689], [1.826, 2.61, 14.687], [6.836, 6.892, 16.892], [7.117, 0.047, 16.438], [3.634, 6.628, 17.151], [9.1, 3.844, 15.845], [10.324, 1.427, 14.764], [0.076, 5.072, 16.333], [8.789, 6.482, 19.054], [3.606, 0.057, 16.254], [5.364, 4.356, 15.468], [4.078, 1.641, 14.919], [7.367, 5.049, 16.112], [0.414, 4.028, 17.968]]}, "structure_after_r2SCAN": {"cell_angstrom": [10.5, 10.5, 29.0], "elements": "O Si O O O Si Si Si Si O O Si O O O O Si O O O O O O Si O Si O O O O O Si O O O O Si O O Si O O Si O Si Si O O O Si Si Si Si O Si Si O Si O O O Si Si O O O O O O O O O O Hf O O O Hf Hf Hf O O O Hf O O O O Hf Hf Hf Hf O Hf Hf O O O O O Hf Hf O O O Hf Hf Hf O O O O O O O Hf O O O O O O O Hf O O Hf Hf Hf O O Hf O O O O Hf O O O O O O Hf O O O O Ga In Ga In O Ga O O O Ga O In O O In O", "tags": "10011101111111000001100011010111011110101011100001010001110100000111000122221112212121111111212211222121222122221112111221121212211122112211221211111111111111111111", "positions_angstrom": [[4.798, 9.756, 12.033], [4.524, 10.298, 5.903], [1.972, 4.996, 6.449], [3.278, 10.385, 9.987], [1.47, 4.213, 10.376], [4.168, 2.514, 11.991], [3.104, 3.962, 7.019], [9.734, 6.52, 12.127], [5.891, 8.945, 11.17], [0.961, 8.49, 10.295], [0.035, 5.185, 12.463], [0.715, 8.932, 11.839], [3.192, 1.268, 12.259], [7.309, 3.235, 10.619], [4.598, 0.019, 7.541], [3.506, 0.895, 5.24], [0.924, 6.164, 6.914], [7.426, 4.479, 6.296], [9.435, 8.549, 8.613], [1.397, 3.023, 12.74], [7.437, 9.329, 11.435], [1.912, 10.171, 6.845], [0.801, 6.593, 8.483], [9.848, 1.529, 6.247], [0.134, 7.718, 12.74], [6.809, 6.207, 11.831], [3.828, 8.836, 5.679], [8.145, 1.208, 12.174], [4.62, 3.964, 6.352], [9.748, 3.062, 11.222], [3.603, 5.543, 11.14], [10.451, 7.575, 9.428], [3.237, 8.404, 8.198], [5.661, 2.168, 12.405], [5.86, 5.121, 12.58], [3.855, 3.755, 13.091], [3.336, 10.308, 11.622], [7.57, 10.186, 7.496], [8.023, 3.432, 13.302], [2.565, 8.672, 6.723], [10.042, 10.03, 11.894], [9.697, 3.078, 6.654], [8.276, 2.773, 11.825], [5.807, 7.454, 11.749], [4.216, 5.337, 12.653], [2.15, 1.126, 6.123], [9.974, 0.565, 7.56], [9.91, 5.659, 6.53], [6.497, 2.114, 6.883], [3.058, 4.389, 10.08], [7.138, 0.727, 6.313], [8.599, 10.443, 11.331], [8.919, 4.444, 7.002], [8.658, 4.427, 8.621], [4.135, 9.626, 8.826], [7.317, 4.407, 9.52], [5.463, 9.06, 9.602], [0.573, 3.854, 11.699], [6.092, 4.233, 8.498], [2.15, 9.46, 12.322], [2.488, 2.455, 7.019], [8.942, 10.105, 8.378], [6.124, 3.7, 6.955], [1.508, 7.546, 6.24], [8.492, 1.073, 5.468], [7.119, 5.788, 10.313], [8.726, 0.337, 9.781], [9.626, 6.717, 10.514], [3.309, 4.565, 8.484], [6.03, 0.002, 5.367], [0.724, 1.404, 5.39], [3.909, 3.065, 10.502], [3.967, 2.92, 21.884], [5.717, 4.037, 22.166], [0.47, 5.447, 21.684], [5.71, 5.408, 23.634], [2.145, 4.226, 20.013], [7.327, 10.599, 19.59], [5.741, 2.825, 18.484], [7.47, 1.454, 23.275], [7.468, 10.697, 21.693], [7.54, 9.052, 18.29], [2.216, 10.658, 23.647], [5.899, 2.885, 14.27], [7.464, 8.171, 21.876], [3.96, 4.029, 18.128], [5.689, 9.439, 20.008], [2.22, 9.414, 19.936], [2.192, 8.208, 17.975], [4.008, 0.255, 19.604], [0.473, 5.534, 19.41], [2.134, 2.799, 18.272], [3.955, 5.448, 21.684], [7.549, 5.445, 19.532], [9.22, 4.036, 22.168], [9.214, 5.411, 23.636], [4.219, 1.495, 17.951], [2.176, 1.916, 16.402], [9.222, 10.658, 23.645], [5.717, 10.659, 23.648], [5.714, 9.289, 22.176], [3.973, 5.505, 19.518], [3.964, 10.696, 21.692], [2.145, 9.606, 16.287], [0.469, 2.921, 21.886], [3.96, 6.699, 23.269], [2.218, 4.038, 22.172], [0.559, 10.629, 19.581], [0.469, 10.698, 21.688], [0.463, 8.172, 21.879], [5.721, 2.601, 23.695], [2.21, 7.851, 23.699], [2.361, 6.723, 19.456], [5.69, 6.655, 19.244], [5.718, 1.51, 19.993], [3.968, 1.452, 23.275], [7.225, 1.332, 17.951], [5.738, 4.202, 20.061], [2.054, 4.838, 15.528], [2.22, 2.601, 23.702], [5.715, 7.848, 23.697], [3.978, 9.288, 18.126], [9.246, 4.401, 20.067], [7.462, 6.701, 23.264], [0.315, 1.477, 18.172], [7.46, 5.447, 21.68], [5.74, 8.184, 17.834], [9.215, 9.289, 22.172], [0.469, 1.45, 23.276], [7.372, 1.8, 15.233], [8.188, 6.46, 12.65], [9.172, 7.975, 17.316], [7.471, 2.922, 21.881], [9.21, 7.851, 23.696], [7.158, 4.306, 17.92], [2.307, 1.45, 19.747], [2.213, 9.289, 22.172], [3.963, 8.172, 21.885], [0.727, 6.78, 17.523], [9.42, 6.59, 15.861], [2.214, 5.409, 23.646], [9.218, 2.602, 23.702], [0.326, 9.172, 18.123], [0.463, 6.703, 23.269], [5.804, 9.815, 16.316], [9.004, 9.851, 16.233], [3.787, 6.282, 13.849], [9.203, 10.006, 20.103], [9.021, 2.612, 14.742], [0.427, 0.37, 16.333], [3.81, 5.698, 15.618], [1.985, 2.88, 14.628], [7.11, 7.14, 16.793], [7.387, 0.271, 16.378], [3.885, 6.913, 17.013], [9.333, 4.095, 15.744], [10.538, 1.658, 14.742], [0.318, 5.314, 16.274], [9.068, 6.7, 18.984], [3.889, 0.288, 16.201], [5.582, 4.6, 15.4], [4.418, 1.84, 14.921], [7.607, 5.3, 16.038], [0.696, 4.256, 17.893]]}, "run_times": ["melt and quench of 2 cells with the learned potential PET-MAD, 64 runs (164 atoms): 2,065 to 4,685 s each on 4 vCPUs (AMD EPYC, Intel Xeon).", "r²SCAN relaxation, 128 runs (164 atoms): 97 to 764 s each on 16 vCPUs (AMD EPYC, Intel Xeon).", "HSE06 single point, 4 runs (164 atoms): 404 to 773 s each on 16 vCPUs (AMD EPYC, Intel Xeon)."]}